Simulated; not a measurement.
{"formula": "SrSnGeO5", "space_group": "C2/c", "property": "band gap", "method": {"name": "HSE06, without phonons or spin–orbit coupling, but for the values that name the coupling", "program": "dft"}, "notes": ["The change that spin–orbit coupling makes to the gap is from HSE06 made self-consistent with it.", "Coordinates of k are in the reciprocal axes of the conventional cell."], "values": {"band_gap_eV": 4.35, "gap_type": "indirect", "valence_top_at": "zone-boundary point k = (0.5, 0.5, 0)", "conduction_bottom_at": "Γ", "least_direct_gap_eV": 4.42, "least_direct_gap_at": "Γ", "band_gap_with_spin_orbit_eV": 4.35, "least_direct_gap_with_spin_orbit_eV": 4.42}, "structure": {"cell": {"a": 6.917, "b": 9.322, "c": 7.32, "beta": 113.36}, "sites": [["Sr", "4e", 0, 0.3351, 0.25], ["Sn", "4a", 0, 0, 0], ["Ge", "4e", 0, 0.6856, 0.25], ["O", "4e", 0, 0.0766, 0.25], ["O", "8f", 0.1045, 0.2074, 0.6125], ["O", "8f", 0.1844, 0.4318, 0.9203]], "relaxed_in": "r²SCAN", "starting_structure": "a calculated one from the Alexandria database"}, "ground_state": {"method": "r²SCAN", "program": "dft", "energy_above_hull_meV_per_atom": 0, "band_gap_eV": 3.28, "band_gap_with_spin_orbit_eV": 3.28, "magnetic_order": "none"}, "notes_on_the_results": {"on_the_method": {"known_error": "In our tests on crystals other than halides to which it gave 4 to 6 eV, HSE06 missed 14 measured band gaps by 0.4 eV on average, nearly always too narrow, and 28 edges of absorption by as much, either way."}}, "run_times": {"this_property": ["HSE06 single point with band energies, 2 runs (16 atoms): 11 s (3×3×3 k-mesh, bands at 1 k-point) and 16 s (24 k-points, bands at 2 k-points) on 16 vCPUs (AMD EPYC).", "HSE06+SOC single point with band energies (16 atoms, 3×3×3 k-mesh, bands at 1 k-point): 1.8 min on 16 vCPUs (AMD EPYC).", "Together these used 35 vCPU-minutes."]}}